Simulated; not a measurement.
{"formula": "Fe2AsS3", "space_group": "Pm", "property": "electric field gradients and quadrupole couplings", "method": {"name": "r²SCAN", "program": "dft", "known_error": "In our tests on 74 crystals, none a known magnet or with a U, 83 quadrupole couplings lay typically 10% from the measured ones, but small ones can be far off, and in four salts with nearly degenerate d orbitals Fe's Mössbauer splittings were mostly 1.6 to 3 times too large."}, "notes": ["The gradients are for atoms at rest. Vzz is the tensor's principal value of largest size. A coupling is the size of eQVzz/h, for the isotope's tabulated quadrupole moment Q (Stone, IAEA, INDC(NDS)-0833, 2021). A site's number counts its element's sites in the structure's order.", "The gradients are those of the magnetic state, whose order, uneven filling of the orbitals or slight distortion can give a site a gradient or an asymmetry that the structure's symmetry forbids. Where it makes a site's atoms differ, the largest is given. An NQR line leaves out the hyperfine field of that order, which would split it.", "The remaining notes are on the crystal's structure and ground state.", "Without a U, r²SCAN can turn an insulating sulfide or selenide with moments into a metal, as r²SCAN did GaV₄S₈ in our tests, though most such metals had no gap in HSE06 either.", "r²SCAN can give a metal moments that are too large, or that the real one lacks, and can choose the wrong order."], "structure": {"cell": {"a": 4.624, "b": 3.323, "c": 5.554, "beta": 91.87}, "sites": [["Fe", "1a", 0, 0, 0], ["Fe", "1b", 0.4836, 0.5, 0.5127], ["As", "1a", 0.7996, 0, 0.3737], ["S", "1a", 0.1857, 0, 0.637], ["S", "1b", 0.2902, 0.5, 0.1315], ["S", "1b", 0.6986, 0.5, 0.8805]], "relaxed_in": "r²SCAN", "starting_structure": "a calculated one from the Materials Project"}, "values": {"sites": {"Fe1": {"Vzz_1e21_V_per_m2": 2.79, "asymmetry": 0.12}, "Fe2": {"Vzz_1e21_V_per_m2": -7.76, "asymmetry": 0.31}, "As": {"Vzz_1e21_V_per_m2": 21.9, "asymmetry": 0.71, "Vzz_axis": "towards a neighbouring S", "isotope": "75As", "quadrupole_coupling_size_MHz": 165, "highest_NQR_line_MHz": 89.0}, "S1": {"Vzz_1e21_V_per_m2": 7.3, "asymmetry": 0.21, "isotope": "33S", "quadrupole_coupling_size_MHz": 12.3, "highest_NQR_line_MHz": 6.18}, "S2": {"Vzz_1e21_V_per_m2": 14.2, "asymmetry": 0.26, "isotope": "33S", "quadrupole_coupling_size_MHz": 23.8, "highest_NQR_line_MHz": 12.0}, "S3": {"Vzz_1e21_V_per_m2": 13.9, "asymmetry": 0.28, "isotope": "33S", "quadrupole_coupling_size_MHz": 23.4, "highest_NQR_line_MHz": 11.8}}}, "ground_state": {"method": "r²SCAN", "program": "dft", "energy_above_hull_meV_per_atom": 45, "magnetic_order": "antiferromagnetic"}, "notes_on_the_results": {"notes": ["By Löwdin's projections, As's p orbital along the axis of Vzz holds 0.89 electrons, and the two across it 1.24 each on average. These counts move charge from anions to cations, so they compare only between sites with like neighbours, and to about 0.03 electron. In our tests such counts followed large changes of a gradient, but not always those of about 10%.", "At Fe1, Fe2, S1, S2 and S3, a coarser mesh of k-points may change the gradient by up to a quarter, or by 0.04 × 10²¹ V/m² where it is small."]}, "run_times": {"this_property": ["r²SCAN single point with electric field gradients, 2 runs (12 atoms, spin-polarised): 47 s (528 k-points) and 84 s (1,120 k-points) on 16 vCPUs (AMD EPYC).", "r²SCAN single point (12 atoms, 528 k-points, spin-polarised): 56 s on 16 vCPUs (AMD EPYC).", "Together these used 50 vCPU-minutes."]}}